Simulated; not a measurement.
{"formula": "BaZn2As2", "space_group": "P-3m1", "property": "lattice thermal conductivity", "of": {"temperature_K": 600}, "method": {"name": "the phonons' Boltzmann equation with three-phonon, four-phonon and isotope scattering, and wave-like tunnelling between branches, on forces from r²SCAN", "program": "The DFT code, phono3py 4.13 and FourPhonon 1.3, with our own scripts for the force constants", "known_error": "In our tests near 300 K, some in PBEsol, crystals that were too anharmonic for this method or had imaginary modes came out at 0.3 to 4 times the measured value."}, "notes": ["The crystal is taken as perfectly ordered, and any mixing of its elements on one kind of site, as in a solid solution, would usually lower the conductivity, and greatly if their masses differ widely.", "Wavevectors q are in the reciprocal axes of the conventional cell."], "caution": "Some of these results are doubtful; see the notes after them.", "values": {"conductivity_W_per_m_K": null}, "structure": {"cell": {"a": 4.279, "c": 7.594}, "sites": [["Ba", "1a", 0, 0, 0], ["Zn", "2d", "1/3", "2/3", 0.3753], ["As", "2d", "1/3", "2/3", 0.7156]], "relaxed_in": "r²SCAN", "starting_structure": "a calculated one from the Open Quantum Materials Database"}, "ground_state": {"method": "r²SCAN", "program": "dft", "energy_above_hull_meV_per_atom": 39, "magnetic_order": "none"}, "notes_on_the_results": {"notes": ["The conductivity isn't settled, since in displacements as large as thermal motion's at 600 K the cubic forces are 32.7% of the harmonic ones, and we trust force constants of the lattice at rest only up to 30%. Its phonons' widths are on average 5.4% of their frequencies. The fitted force constants give no imaginary phonon.", "The solution itself came to 1.98 W/(m K), as a mean over directions. That and the figures below may be far off, and count as no values. In our tests, crystals that were too anharmonic mostly came out at 0.4 to 0.9 times their measured conductivities, but CuI at 4 times. The force constants were fitted to the forces in 114 randomly displaced supercells, with Born charges found by perturbation theory with r²SCAN.", "By direction, the solution came to 2.22 W/(m K) in the plane of a and b, and 1.51 along c.", "The heat capacity is 1.70 MJ/(m³ K). In displacements as large as classical thermal motion's, the cubic forces are 33% of the harmonic ones. The strongest bonds set that figure, which says little of a loosely held atom. Over all the modes, most of which carry little heat, the phonons' widths are on average 5.4% of their frequencies. Four-phonon collisions make 13% of the scattering of those that carry the heat.", "Half of the heat is carried by phonons below 43 cm⁻¹, and nine tenths below 96, in a spectrum that reaches 212 and whose widest gap runs from 147 to 158. Half is carried by free paths of over 20 nm, in modes that hold 1.1% of the heat capacity. Half is carried by phonons that are faster than 2.2 km/s, and half by those that live longer than 7.6 ps. These medians follow whichever modes still carry the heat, so more scattering can raise them.", "By frequency, in steps of 20 cm⁻¹ from zero, the shares of the heat are 13, 32, 24, 15, 6 and 4%, with 5% above 120. By branch, counted from the lowest at each wavevector, the first 6 carry 32, 24, 25, 4, 4 and 2%, and the other 9 together 9%.", "These are the 8 modes with the largest shares of the heat on this mesh of 2,601 wavevectors, each with its number of equivalent wavevectors, its frequency, speed and lifetime, and their joint share: branch 3 at q = (1/17, 0, 0), ×6, 23 cm⁻¹, 4.4 km/s, 24 ps, 3.7%; branch 1 at q = (1/17, 0, 0), ×6, 12 cm⁻¹, 2.4 km/s, 69 ps, 3.1%; branch 3 at q = (0, 1/17, 1/9), ×6, 28 cm⁻¹, 3.9 km/s, 25 ps, 2.5%; branch 3 at q = (0, 0, 1/9), ×2, 21 cm⁻¹, 4.4 km/s, 43 ps, 2.2%; branch 3 at q = (1/17, 0, 1/9), ×6, 31 cm⁻¹, 4.2 km/s, 16 ps, 2.0%; branch 2 at q = (1/17, 0, 1/9), ×6, 18 cm⁻¹, 2.6 km/s, 40 ps, 1.9%; branch 3 at q = (1/17, 1/17, 1/9), ×12, 43 cm⁻¹, 4.1 km/s, 9.8 ps, 1.9%; branch 2 at q = (1/17, 0, 0), ×6, 14 cm⁻¹, 2.7 km/s, 30 ps, 1.8%. The modes nearest Γ also stand for the longer waves that the mesh misses, so their shares, and those of the lowest frequencies, depend on the mesh.", "It would be 14% higher without four-phonon scattering, the same with one isotope of each element, and 1% lower by relaxation times, which treat every collision as resisting the flow. Tunnelling between modes gives 8% of it, or 0.15 W/(m K), which is left out of the shares of the heat above. Our own correction for the longest sound waves, which phono3py's mesh samples poorly, gives 9% of the conductivity. In grains of 100 nm, whose walls scatter every phonon, it is 1.53 W/(m K), or 77% as much. That includes 0.15 W/(m K) of tunnelling, which was calculated again with the walls' scattering added to the modes' widths. Of the heat in those grains, tunnelling aside, half is carried below 52 cm⁻¹ and nine tenths below 105, and the lowest three branches carry 76%. With tunnelling, the conductivity within such a grain is 1.76 W/(m K) along a, 1.76 along b and 1.08 along c. Tunnelling isn't calculated again for the mean values without four-phonon scattering and with one isotope of each element, but is held at 0.15 W/(m K).", "By the fitted force constants, the lowest optical mode at Γ is 58 cm⁻¹, moving the atoms mostly perpendicular to c, with 51% of its kinetic energy on Zn and 49% on As; and the lowest mode of the waves that double the cell, at A, is 29 cm⁻¹, moving the atoms mostly perpendicular to c, with 39% of its kinetic energy on As, 32% on Ba and 28% on Zn. Under 40 cm⁻¹ the fit can be off by tens of cm⁻¹, and can hide a weak instability. A mode can be low because its atoms are heavy, so these shares needn't show which atom is held most loosely.", "At 600 K its phonons are strongly damped. Heat then also shifts their frequencies, which is left out, and can change the value by a third or more.", "A separate calculation of its harmonic spectrum, by frozen waves, found no imaginary mode at its own wavevectors.", "The remaining notes are on the crystal's structure and ground state.", "The crystal lies 39 meV per atom above another structure of this formula, a measured one (COD 7221354) in space group Pnma.", "At its size, the gap in r²SCAN is typically 20 to 40% too narrow, by our tests, and can be under half the real one."]}, "run_times": {"this_property": ["Drawing of randomly displaced supercells: 1 s on 4 vCPUs (Intel Xeon).", "r²SCAN single point, 112 runs: from 9 s (20 atoms, 2×2×2 k-mesh) to 44 s (25 atoms, 12 k-points) on 4 vCPUs (Intel Xeon), summing to 44 min.", "r²SCAN single point, 6 runs (30 atoms): from 8 s (16 k-points) to 23 s (3×3×3 k-mesh) on 16 vCPUs (Intel Xeon), summing to 84 s.", "r²SCAN DFPT permittivity and Born charges with their ground state (5 atoms, 375 k-points, further k-points of its own for the field's response): 25 s on 16 vCPUs (Intel Xeon).", "phono3py and FourPhonon, phonon Boltzmann transport with three-phonon scattering and randomly sampled four-phonon processes, after a fit of force constants to given forces (5 atoms, 2,601 three-phonon q-points): 3.3 min on 16 vCPUs (Intel Xeon).", "Together these used 4.3 vCPU-hours."]}}